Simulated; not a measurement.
{"material": "W(110) on Ti₅Si₃(10−10) (Mn₅Si₃ structure)", "family": "metal films on silicides and a germanide", "design": {"metal": "W(110)", "substrate": "Ti5Si3(10-10)"}, "interface": "W(110) on Ti₅Si₃(10−10) (Mn₅Si₃ structure)", "metal_structure": "bcc", "model": "A clean film on a clean face, at 0 K. It is strained to a common cell with at least six of its atoms to a layer, and never to a smaller one or a multiple of that, even where the two lattices match, so it usually meets the face at many different sites. The work of adhesion is the work to part them, or twice the metal's surface energy if that is less. The contact angle follows from it by the Young–Dupré equation.", "method": "r²SCAN+rVV10 with PAW at 450 eV, in the DFT code. The learned potential PET-MAD searched for the face's reconstruction and the film's placing, and DFT relaxed the lowest that it found, with the ceramic's lower half held and the film's outer layers rigid. There is no dipole correction. Each material's crystal and surface energy, and an insulator's band edges, were calculated once beforehand, and aren't among this design's timed runs.", "check_against_measurements": {"summary": "No measurement of wetting was found for these crystals, so the values are unchecked. On insulating oxides and halides, the same method's changes were 0.73 J/m² off, against 0.84 for predicting none.", "properties": {}}, "work_of_adhesion_J_per_m2": 4.84, "work_to_part_J_per_m2": 4.84, "work_to_part_before_sides_relax_J_per_m2": 5.26, "work_to_part_by_PET_MAD_J_per_m2": 4.43, "contact_angle_degrees": 76, "metal_surface_energy_J_per_m2": 3.91, "ceramic_surface_energy_mean_of_both_faces_J_per_m2": 2.5, "first_layer_above_highest_ceramic_atom_angstrom": 1.97, "first_layer_to_nearest_ceramic_atom": {"W–Si": {"least_angstrom": 2.41, "mean_angstrom": 2.62}, "W–Ti": {"least_angstrom": 2.56, "mean_angstrom": 2.89}}, "in_the_top_angstrom_of_a_cell_of_the_bare_face": "2 Si and 4 Ti", "area_angstrom2": 75.8, "film_principal_strains": [0.0024, -0.0271], "angle_as_laid_between_film_shortest_in_plane_bond_and_face_shortest_repeat_degrees": 30.2, "k_mesh": [5, 2, 1], "crystals": ["Ti₅Si₃ is indexed in P63/mcm, with a = 7.432 Å, c = 5.100 Å, as DFT relaxed it. It started from the Crystallography Open Database's entry 1541130, which PET-MAD relaxed first."], "structure_relaxed_by_PET_MAD": {"cell_angstrom": [[0.0, 5.1, 0.0], [-14.864, 0.0, 0.0], [0.0, 0.0, 31.24]], "elements": ["Si", "Si", "Si", "Si", "Ti", "Ti", "Ti", "Ti", "Ti", "Ti", "Ti", "Ti", "Si", "Si", "Ti", "Ti", "Ti", "Ti", "Si", "Si", "Ti", "Ti", "Ti", "Ti", "Ti", "Ti", "Ti", "Ti", "Si", "Si", "Si", "Si", "Si", "Si", "Si", "Si", "Ti", "Ti", "Ti", "Ti", "Ti", "Ti", "Ti", "Ti", "Si", "Si", "Ti", "Ti", "Ti", "Ti", "Si", "Si", "Ti", "Ti", "Ti", "Ti", "Ti", "Ti", "Ti", "Ti", "Si", "Si", "Si", "Si", "W", "W", "W", "W", "W", "W", "W", "W", "W", "W", "W", "W", "W", "W", "W", "W", "W", "W", "W", "W", "W", "W", "W", "W", "W", "W", "W", "W", "W", "W", "W", "W", "W", "W", "W", "W", "W", "W", "W", "W", "W", "W", "W", "W"], "positions_angstrom": [[-5.969, 1.273, 5.5], [-13.401, 1.273, 5.5], [-1.464, 3.825, 5.5], [-8.896, 3.825, 5.5], [-3.716, 5.099, 5.896], [-11.148, 5.099, 5.896], [-3.718, 2.549, 5.88], [-11.15, 2.549, 5.88], [-6.492, 3.821, 6.388], [-13.923, 3.821, 6.388], [-0.942, 1.277, 6.388], [-8.374, 1.277, 6.388], [-4.537, 3.82, 8.013], [-11.969, 3.82, 8.013], [-5.578, 1.273, 8.05], [-13.01, 1.273, 8.05], [-1.857, 3.827, 8.05], [-9.289, 3.827, 8.05], [-2.897, 1.278, 8.013], [-10.329, 1.278, 8.013], [-0.925, 1.276, 9.636], [-8.357, 1.276, 9.636], [-6.508, 3.825, 9.636], [-13.94, 3.825, 9.636], [-3.716, 5.1, 10.157], [-11.148, 5.1, 10.157], [-3.716, 2.55, 10.16], [-11.148, 2.55, 10.16], [-1.457, 3.825, 10.553], [-8.889, 3.825, 10.553], [-5.974, 1.275, 10.553], [-13.406, 1.275, 10.553], [-2.259, 1.291, 11.948], [-9.691, 1.256, 11.937], [-5.161, 3.818, 11.932], [-12.613, 3.841, 11.924], [-0.007, 0.028, 12.335], [-7.426, -0.026, 12.361], [-0.017, 2.587, 12.346], [-7.418, 2.52, 12.315], [-2.783, 3.84, 12.868], [-10.24, 3.801, 12.867], [-4.623, 1.263, 12.848], [-12.083, 1.29, 12.85], [-0.824, 3.912, 14.519], [-8.25, 3.69, 14.449], [-1.918, 1.374, 14.51], [-9.302, 1.168, 14.474], [-5.491, 3.812, 14.455], [-12.973, 3.871, 14.438], [-6.549, 1.276, 14.471], [-14.072, 1.331, 14.46], [-4.688, 1.388, 16.381], [-12.058, 1.23, 16.004], [-2.743, 4.154, 16.323], [-10.069, 3.572, 16.312], [0.045, 5.202, 16.65], [-7.372, 4.967, 16.469], [0.17, 2.675, 16.654], [-7.531, 2.377, 16.607], [-5.237, 3.878, 16.943], [-12.48, 3.798, 16.903], [-2.126, 1.731, 17.014], [-9.708, 0.979, 16.966], [-4.125, 3.088, 18.998], [-2.91, 0.734, 19.066], [-1.522, 3.606, 18.94], [-6.838, 2.857, 19.013], [-5.598, 0.425, 18.916], [-9.6, 2.396, 19.022], [-8.297, 0.037, 18.952], [-12.352, 1.905, 18.788], [-11.0, 4.692, 18.871], [-15.069, 1.336, 19.056], [-13.751, 4.16, 19.047], [-3.555, 4.555, 21.272], [-2.2, 2.244, 21.278], [-0.85, -0.058, 21.282], [-6.249, 4.14, 21.228], [-4.9, 1.789, 21.27], [-8.968, 3.704, 21.256], [-7.6, 1.374, 21.255], [-11.666, 3.233, 21.214], [-10.32, 0.925, 21.22], [-14.358, 2.741, 21.253], [-12.993, 0.448, 21.238], [-4.227, 3.207, 23.505], [-2.876, 0.889, 23.505], [-1.525, 3.671, 23.505], [-6.93, 2.744, 23.505], [-5.578, 0.425, 23.505], [-9.632, 2.28, 23.505], [-8.281, -0.038, 23.505], [-12.334, 1.816, 23.505], [-10.983, 4.598, 23.505], [-15.037, 1.353, 23.505], [-13.686, 4.134, 23.505], [-3.551, 4.598, 25.74], [-2.2, 2.28, 25.74], [-0.849, -0.038, 25.74], [-6.254, 4.135, 25.74], [-4.903, 1.816, 25.74], [-8.956, 3.671, 25.74], [-7.605, 1.353, 25.74], [-11.659, 3.207, 25.74], [-10.308, 0.889, 25.74], [-14.361, 2.744, 25.74], [-13.01, 0.425, 25.74]]}, "structure_relaxed_by_DFT": {"cell_angstrom": [[0.0, 5.1, 0.0], [-14.864, 0.0, 0.0], [0.0, 0.0, 31.24]], "elements": ["Si", "Si", "Si", "Si", "Ti", "Ti", "Ti", "Ti", "Ti", "Ti", "Ti", "Ti", "Si", "Si", "Ti", "Ti", "Ti", "Ti", "Si", "Si", "Ti", "Ti", "Ti", "Ti", "Ti", "Ti", "Ti", "Ti", "Si", "Si", "Si", "Si", "Si", "Si", "Si", "Si", "Ti", "Ti", "Ti", "Ti", "Ti", "Ti", "Ti", "Ti", "Si", "Si", "Ti", "Ti", "Ti", "Ti", "Si", "Si", "Ti", "Ti", "Ti", "Ti", "Ti", "Ti", "Ti", "Ti", "Si", "Si", "Si", "Si", "W", "W", "W", "W", "W", "W", "W", "W", "W", "W", "W", "W", "W", "W", "W", "W", "W", "W", "W", "W", "W", "W", "W", "W", "W", "W", "W", "W", "W", "W", "W", "W", "W", "W", "W", "W", "W", "W", "W", "W", "W", "W", "W", "W"], "positions_angstrom": [[-5.969, 1.273, 5.5], [-13.401, 1.273, 5.5], [-1.464, 3.825, 5.5], [-8.896, 3.825, 5.5], [-3.716, 5.099, 5.896], [-11.148, 5.099, 5.896], [-3.718, 2.549, 5.88], [-11.15, 2.549, 5.88], [-6.492, 3.821, 6.388], [-13.923, 3.821, 6.388], [-0.942, 1.277, 6.388], [-8.374, 1.277, 6.388], [-4.537, 3.82, 8.013], [-11.969, 3.82, 8.013], [-5.578, 1.273, 8.05], [-13.01, 1.273, 8.05], [-1.857, 3.827, 8.05], [-9.289, 3.827, 8.05], [-2.897, 1.278, 8.013], [-10.329, 1.278, 8.013], [-0.925, 1.276, 9.636], [-8.357, 1.276, 9.636], [-6.508, 3.825, 9.636], [-13.94, 3.825, 9.636], [-3.716, 5.1, 10.157], [-11.148, 5.1, 10.157], [-3.716, 2.55, 10.16], [-11.148, 2.55, 10.16], [-1.457, 3.825, 10.553], [-8.889, 3.825, 10.553], [-5.974, 1.275, 10.553], [-13.406, 1.275, 10.553], [-2.263, 1.288, 11.95], [-9.695, 1.252, 11.94], [-5.168, 3.816, 11.931], [-12.615, 3.841, 11.923], [-0.01, 0.024, 12.335], [-7.432, -0.027, 12.36], [-0.014, 2.579, 12.348], [-7.426, 2.522, 12.308], [-2.786, 3.838, 12.846], [-10.243, 3.805, 12.844], [-4.638, 1.271, 12.838], [-12.085, 1.285, 12.84], [-0.844, 3.904, 14.508], [-8.268, 3.687, 14.437], [-1.913, 1.366, 14.488], [-9.329, 1.174, 14.458], [-5.531, 3.808, 14.437], [-12.975, 3.861, 14.433], [-6.571, 1.284, 14.464], [-14.061, 1.316, 14.459], [-4.718, 1.383, 16.347], [-12.1, 1.179, 16.058], [-2.774, 4.19, 16.297], [-10.063, 3.562, 16.291], [0.006, 5.186, 16.634], [-7.385, 4.983, 16.446], [0.159, 2.669, 16.632], [-7.581, 2.385, 16.584], [-5.284, 3.839, 16.927], [-12.474, 3.753, 16.894], [-2.147, 1.766, 16.979], [-9.728, 0.946, 16.956], [-4.096, 3.111, 18.97], [-2.888, 0.754, 19.033], [-1.506, 3.619, 18.922], [-6.829, 2.805, 18.991], [-5.572, 0.406, 18.909], [-9.593, 2.38, 18.996], [-8.29, -0.016, 18.919], [-12.339, 1.892, 18.81], [-11.01, 4.687, 18.874], [-15.056, 1.347, 19.028], [-13.744, 4.163, 19.022], [-3.548, 4.574, 21.23], [-2.191, 2.267, 21.231], [-0.845, -0.049, 21.235], [-6.241, 4.146, 21.185], [-4.887, 1.8, 21.221], [-8.951, 3.705, 21.208], [-7.589, 1.372, 21.21], [-11.653, 3.232, 21.18], [-10.308, 0.924, 21.172], [-14.346, 2.745, 21.213], [-12.986, 0.448, 21.197], [-4.218, 3.213, 23.462], [-2.867, 0.895, 23.462], [-1.516, 3.677, 23.462], [-6.92, 2.75, 23.462], [-5.569, 0.431, 23.462], [-9.623, 2.286, 23.462], [-8.272, -0.032, 23.462], [-12.325, 1.822, 23.462], [-10.974, 4.604, 23.462], [-15.028, 1.358, 23.462], [-13.677, 4.14, 23.462], [-3.542, 4.604, 25.697], [-2.191, 2.286, 25.697], [-0.84, -0.032, 25.697], [-6.245, 4.14, 25.697], [-4.894, 1.822, 25.697], [-8.947, 3.677, 25.697], [-7.596, 1.358, 25.697], [-11.65, 3.213, 25.697], [-10.298, 0.895, 25.697], [-14.352, 2.75, 25.697], [-13.001, 0.431, 25.697]]}, "run_times": ["search of a film's placings with PET-MAD (108 atoms): 73 s on 16 vCPUs (AMD EPYC).", "r²SCAN+rVV10 relaxation of a slab, 5 runs (44 to 108 atoms): 35 to 251 s each on 16 vCPUs (AMD EPYC)."]}